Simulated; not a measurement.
{"formula": "Y4ZnInAl2", "space_group": "R-3m", "property": "relaxed structure and formation energy", "method": {"name": "r²SCAN", "program": "dft", "known_error": "On alloys and other crystals with few anions or none in our tests, it missed measured formation enthalpies by 0.05 eV per atom and volumes by 1.5% on average. Its competing phases and elements may have used any of our builds. Put on one zero, their energies agreed within 0.13 meV per atom in nine of ten, but about one magnetic run in fifty ended in another state."}, "notes": ["A learned potential took the relaxation's first steps, and DFT finished it. No distortion of lower symmetry was looked for, except any that an order of spins or orbitals brings, so the crystal may be unstable against one.", "The hull is built from a list of measured and predicted phases of these elements, in the same method. Most of those were relaxed by a learned potential and then loosely by DFT, which in a few left the potential's cell as it was.", "In our tests the cohesive energies of 22 transition metals missed by 0.4 eV per atom on average, and a compound carries its elements' errors in proportion.", "The states at the Fermi level are averaged over about 0.1 eV.", "A label such as Y1 counts that element's sites, in the structure's order.", "Our list of phases has no other structure of this formula, so none was compared."], "structure": {"cell": {"a": 5.143, "c": 25.197}, "sites": [["Y", "6c", 0, 0, 0.1211], ["Y", "6c", 0, 0, 0.3715], ["Zn", "3a", 0, 0, 0], ["In", "3b", 0, 0, 0.5], ["Al", "6c", 0, 0, 0.2496]], "relaxed_in": "r²SCAN", "before_relaxation": {"source": "a calculated one from the Alexandria database", "space_group": "R-3m", "cell": {"a": 5.156, "c": 25.229}, "sites": [["Y", "6c", 0, 0, 0.1213], ["Y", "6c", 0, 0, 0.3716], ["Zn", "3a", 0, 0, 0], ["In", "3b", 0, 0, 0.5], ["Al", "6c", 0, 0, 0.2497]]}}, "values": {"formation_energy_eV_per_atom": -0.471, "energy_above_hull_meV_per_atom": 39, "cohesive_energy_eV_per_atom": 3.91, "band_gap_eV": 0.0, "states_at_fermi_level_per_eV_per_atom": 0.4, "unenhanced_sommerfeld_coefficient_mJ_per_K2_per_mol_of_atoms": 0.94, "density_g_per_cm3": 5.09, "volume_Å3_per_atom": 24.05, "magnetic_order": "none", "dimensions_of_bonding": 3, "is_polar": false, "nearest_neighbours_Å": {"Y–Zn": 3.05, "Y–Al": 3.07, "Y–In": 3.18}, "neighbours": {"Y1": "1 Zn at 3.05 Å, 4 Al (3 at 3.12 and 1 at 3.24 Å), 3 In at 3.18 Å and 3 Y at 3.63 Å", "Y2": "4 Al (1 at 3.07 and 3 at 3.18 Å), 3 Zn at 3.12 Å, 1 In at 3.24 Å and 6 Y (3 at 3.54 and 3 at 3.63 Å)", "Zn": "8 Y (2 at 3.05 and 6 at 3.12 Å) [cube]", "In": "8 Y (6 at 3.18 and 2 at 3.24 Å)", "Al": "8 Y at 3.07 to 3.24 Å"}, "shortest_distances_of_other_pairs_Å": {"In–Al": 3.63, "Zn–Al": 3.64}, "lowest_mixture_of_other_formulas": [{"formula": "YAl", "space_group": "Pbcm", "share_of_atoms": 0.375, "formation_energy_eV_per_atom": -0.479, "structure_is_by_analogy": true}, {"formula": "Y3In2", "space_group": "I4/mcm", "share_of_atoms": 0.312, "formation_energy_eV_per_atom": -0.592, "structure_is_by_analogy": true}, {"formula": "YZnAl", "space_group": "Pnma", "share_of_atoms": 0.188, "formation_energy_eV_per_atom": -0.52, "structure_is_by_analogy": true}, {"formula": "YZn", "space_group": "Pm-3m", "share_of_atoms": 0.125, "formation_energy_eV_per_atom": -0.386}], "energy_above_that_mixture_meV_per_atom": 39}, "notes_on_the_results": {"notes": ["The formation energy is relative to hcp Y (ferromagnetic in r²SCAN, unlike the real metal; the moments lower that metal by about 40 meV per Y atom), hcp Zn, tetragonal In and fcc Al.", "No lower state came from starting with parallel spins."]}, "run_times": {"relaxation_and_ground_state": ["The learned potential PET-MAD, first guess at the structure, which DFT may not use (8 atoms): 11 s on 4 vCPUs (Intel Xeon).", "r²SCAN single point, 5 runs (8 atoms): from 8 s (196 k-points, light settings) to 14 s (500 k-points) on 4 vCPUs (AMD EPYC), summing to 59 s.", "r²SCAN relaxation (8 atoms, 196 k-points, 4 steps): 18 s on 4 vCPUs (AMD EPYC).", "r²SCAN single point with band energies (8 atoms, 256 k-points, bands at 150 k-points): 7 s on 16 vCPUs (AMD EPYC).", "Together these used 7.7 vCPU-minutes."]}}